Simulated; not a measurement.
{"property": "capture of carriers at a defect's level", "host": "hexagonal La₂O₃", "formula": "La2O3", "space_group": "P-3m1", "defect": "Ge on a site of La", "symbol": "Ge_La", "level": "(0/-1)", "method": "Every value is calculated by DFT, and not measured, in our plane-wave PAW DFT code. Each is under its method's name: the screened hybrid HSE06; DD-r²SCAN, which is r²SCAN with a share of 1/ε∞ = 0.225 of unscreened exact exchange; the middle-range hybrid HISS; or plain r²SCAN, whose gap is too narrow. The cell has 120 sites, on r²SCAN's lattice, with one mean-value k-point and smooth cutoffs centred on 510 eV (HSE06 and HISS) and 540 eV (DD-r²SCAN and r²SCAN). Each charge's start came from a search of many sites, shapes and spins in r²SCAN and HSE06, on an earlier build. HSE06 relaxed those starts. To find two states that a downhill path joins, one charge's structure is then given the other charge and relaxed. Each method relaxed both states at those spins, and followed each along the line through the minima, with closed shells kept unpolarised. Lower electronic states were searched for at both minima's structures, and not at the other points. The points take a looser SCF tolerance than the default, which moved a test's energy by under 0.2 meV. Where the carrier leaves its orbital on the defect, the difference of the two curves is extended as a straight line. Levels have Kumagai and Oba's correction (Phys. Rev. B 89, 195205), and count from that method's own band edges. The ions beyond the cell are added, as a second vibration that a point charge displaces, to the relaxation energies, Huang–Rhys factors, light, barriers and cross-sections. Cross-sections follow Alkauskas, Yan and Van de Walle (Phys. Rev. B 90, 075202), on each method's anharmonic curves. All take HSE06's electron–phonon coupling with the bands within 26 meV of the edge, uncorrected for the cell's charge, and a point charge's Sommerfeld factor at HSE06's harmonic mean mass. That analysis is by our own code. There is no spin–orbit coupling, dispersion term, vibrational entropy or narrowing of the gap by vibrations.", "lab_check": {"result": "This kind missed most of the marks that were set before it was compared with measurements. Only its levels passed. The figures are HSE06's, mostly for Si, Ge and GaN, and no gate oxide or silicon nitride was checked.", "levels": "Passed in HSE06 and DD-r²SCAN, and missed in the other two. 55 of 57 were found, and missed by 0.13 eV on average (10% of the gap), and by up to 0.67. DD-r²SCAN's missed by 0.13, HISS's by 0.18 and r²SCAN's by 0.28. Differences within a host missed by 0.14 eV, which is 90% of their mean size, though those over 0.2 eV had the right sign in 93% of pairs. The only three in oxides (Ga₂O₃ and ZnO) were all about 0.4 eV too shallow (34 to 71% of their depth). HSE06's gaps of GaN and AlN are 8% too narrow, and the other hybrids' 5 to 16% too wide. Oxides' gaps may be further off.", "relaxation_energies": "Missed. 20 were too large by 0.17 eV on average (53% of the measured mean), as an offset and not a factor, and the other hybrids' were larger still. In GaN about 0.07 eV of that comes from how the measured ones are defined. Changes within a host were good to 28%, and those over 0.1 eV had the right sign in 96% of pairs. Ten phonon energies were 37% too low, largely as they leave out the ions beyond the cell.", "light": "Missed. All 16 energies were too low, by 0.45 eV on average (17%; DD-r²SCAN's missed by 12% and HISS's by 11%) and by up to 1.3 in ZnO, though changes over 0.2 eV within a host all had the right sign. Ten widths in GaN were within 11% on average, but their order was unreliable.", "cross_sections": "Missed badly. 30 of 44 got a value. The 16 that release under three times their relaxation energy were off by a median factor of 10, and by up to 10⁵. The other 14 were off by a median factor of about 6,000, and by up to 10¹⁰ or more, nearly all too low, as were all 7 at attractive centres.", "barriers": "Missed. The cross-sections' own had a value for only 11, which missed by 0.02 eV on average, or as much as their size. Of the 16 classical barriers on the curves, 8 were under 0.1 eV, and the rest were 0.12 to 2.3 eV. So a high barrier or a small cross-section here doesn't show that the real capture is slow."}, "known_error": "A random sample, of 69 levels of 25 defects, was repeated in HSE06 in a cell about twice as large, at one k-point. In gaps over 2 eV the levels moved by 0.3% of the gap on average, the relaxation energies by 1.5% of their mean and the barriers by 5% of theirs. In narrower gaps those were 1.3%, 7% and 27%, the last mostly in a few cases. Cross-sections typically moved under twofold, but at worst by over 10⁵ (in Ge). By the later, fuller set of those repeats, about one in nine distances between the minima, and one in seven Huang–Rhys factors, moved by 10% or more. Searching 26 crossings in all coordinates changed their barriers by about 20% of their mean, and lowered 5 by over 0.1 eV. In a small cell, VASP's HSE06 repeated 172 sums of the two relaxation energies to 0.3% of their mean in the wider gaps, and to 0.5% in the narrower. In one more it ended in another electronic state, and was 55% higher. A barrier that rests on an extended curve is rough. Searching 61 defects again, with three times the random moves, found a lower state at 7 of their 183 stable charges (4%).", "definitions": "Q is the mass-weighted distance along the straight line from the higher charge's minimum (x = 0) to the lower's (x = 1). A charge's relaxation energy is its energy at the other's structure above its own minimum. Its phonon energy is from the cell's curvature along Q about that minimum, and its Huang–Rhys factor counts the phonons in its relaxation. A barrier on the curves is the least classical energy at which the two states meet, with the carrier at its band's edge. Tunnelling or a crossing off the line can make a real activation energy far lower, and a repulsive centre's field adds to it. Marcus's is (released − λ)²/4λ, for the mean relaxation energy λ, where the two are within twofold. A capture is inverted if it releases more than the final charge's relaxation energy. Light's energies are vertical ones, between the level and that band's edge. They're given where they lie in the gap and both charges keep the carrier on the defect, and don't show that it glows. A width is at half height, for a Gaussian. It takes one vibration along the line for all those in the cell, and so is narrower than they would give wherever soft and stiff ones both take part. A cross-section is for direct capture by many phonons alone, into one final structure, and is the coefficient over √(3kT/m), with the density-of-states mass. It leaves out capture through excited or hydrogen-like states, other vibrations, Auger capture and light, so a real one can be far larger. The carrier is taken to be in its band, though many oxides trap holes by themselves. A host's atom between the sites, with an empty site beside it, has sometimes just swung aside by about 1 Å, with its bonds whole. A small v is a vacancy.", "notes_with_values_in_HSE06_unless_they_name_another_method": ["In this host HSE06 traps a hole with no defect, about 0.29 eV from its band's edge. So a defect binds one only by as much as its level is deeper than that.", "Some of these results are doubtful; see the notes after them."], "band_gap_eV": {"HSE06": 5.24, "DD-r²SCAN": 6.03, "HISS": 5.89, "r²SCAN": 4.23}, "level_above_valence_band_eV": {"HSE06": 2.38, "DD-r²SCAN": 2.94, "HISS": 2.97, "r²SCAN": 1.72}, "distance_between_the_minima_u½Å": {"HSE06": 2.97, "DD-r²SCAN": 2.89, "HISS": 2.94, "r²SCAN": 2.76}, "longest_move_of_an_atom_Å": {"HSE06": 0.29, "DD-r²SCAN": 0.29, "HISS": 0.3, "r²SCAN": 0.29}, "part_of_each_relaxation_energy_from_ions_beyond_the_cell_eV": 0.31, "states": [{"charge": 0, "net_spin_μB": 1, "structure_in_HSE06": "One Ge lies 0.73 Å from a 7-fold site of La, with 3 O at 1.79 to 1.85 Å. Of the host's other atoms, these have drawn together: O–La from 3.68 to 2.61 Å.", "relaxation_energy_eV": {"HSE06": 1.24, "DD-r²SCAN": 1.3, "HISS": 1.38, "r²SCAN": 1.1}, "phonon_energy_meV": {"HSE06": 31, "DD-r²SCAN": 33, "HISS": 33, "r²SCAN": 32}, "Huang_Rhys_factor": {"HSE06": 35.0, "DD-r²SCAN": 35.0, "HISS": 37.0, "r²SCAN": 30.0}}, {"charge": -1, "net_spin_μB": 0, "structure_in_HSE06": "One Ge lies 0.73 Å from a 7-fold site of La, with 3 O at 1.90 to 2.05 Å. Of the host's other atoms, these have drawn together: O–La from 3.68 to 2.62 Å.", "relaxation_energy_eV": {"HSE06": 1.33, "DD-r²SCAN": 1.37, "HISS": 1.45, "r²SCAN": 1.22}, "phonon_energy_meV": {"HSE06": 31, "DD-r²SCAN": 32, "HISS": 33, "r²SCAN": 31}, "Huang_Rhys_factor": {"HSE06": 38.0, "DD-r²SCAN": 38.0, "HISS": 40.0, "r²SCAN": 34.0}}], "electron_capture": {"reaction": "Ge_La(0) + e⁻ → Ge_La(-1)", "centre": "neutral", "energy_released_eV": {"HSE06": 2.85, "DD-r²SCAN": 3.09, "HISS": 2.92, "r²SCAN": 2.51}, "Marcus's_barrier_eV": {"HSE06": 0.48, "DD-r²SCAN": 0.58, "HISS": 0.4, "r²SCAN": 0.39}, "emitted_light_eV": {"HSE06": 1.52, "DD-r²SCAN": 1.72, "HISS": 1.47, "r²SCAN": 1.28}, "its_width_at_0_K_eV": {"HSE06": 0.53, "DD-r²SCAN": 0.55, "HISS": 0.56, "r²SCAN": 0.52}, "absorbed_light_that_frees_the_carrier_eV": {"HSE06": 4.1, "DD-r²SCAN": 4.39, "HISS": 4.3, "r²SCAN": 3.61}, "doubts_on_the_cross_section": "With the coupling at Ge_La(0) instead, HSE06 gives 1.1e-22 cm².", "direct_multiphonon_cross_section_at_300_K_cm²": {"HSE06": 3.5e-21, "DD-r²SCAN": 2.4e-22, "HISS": 1.6e-20, "r²SCAN": 5e-20}, "its_range_among_the_hybrids_in_decades": 1.8, "in_HSE06": {"coupling_eV_per_u½Å": 0.0052, "coupling_taken_at": "Ge_La(-1)", "Sommerfeld_factor_at_300_K": 1.0, "coefficient_at_300_K_cm³_per_s": 4e-14, "cross_section_cm²": {"150 K": 2.2e-22, "450 K": 3.7e-20}, "its_activation_energy_near_300_K_eV": 0.14}}, "hole_capture": {"reaction": "Ge_La(-1) + h⁺ → Ge_La(0)", "centre": "attractive", "energy_released_eV": {"HSE06": 2.38, "DD-r²SCAN": 2.94, "HISS": 2.97, "r²SCAN": 1.72}, "barrier_rests_on_an_extended_curve_in": "HSE06 and r²SCAN", "Marcus's_barrier_eV": {"HSE06": 0.23, "DD-r²SCAN": 0.48, "HISS": 0.43, "r²SCAN": 0.07}, "emitted_light_eV": {"HSE06": 1.14, "DD-r²SCAN": 1.64, "HISS": 1.6, "r²SCAN": 0.62}, "its_width_at_0_K_eV": {"HSE06": 0.49, "DD-r²SCAN": 0.51, "HISS": 0.53, "r²SCAN": 0.46}, "absorbed_light_that_frees_the_carrier_eV": {"HSE06": 3.71, "DD-r²SCAN": 4.31, "HISS": 4.42, "r²SCAN": 2.94}, "doubts_on_the_cross_section": "An attractive centre often captures much faster through its hydrogen-like states.", "direct_multiphonon_cross_section_at_300_K_cm²": {"HSE06": 2.9e-17, "DD-r²SCAN": 1.4e-20, "HISS": 8.9e-20, "r²SCAN": 8.3e-15}, "its_range_among_the_hybrids_in_decades": 3.3, "in_HSE06": {"coupling_eV_per_u½Å": 0.021, "coupling_taken_at": "Ge_La(0)", "Sommerfeld_factor_at_300_K": 8.5, "coefficient_at_300_K_cm³_per_s": 2.3e-10, "cross_section_cm²": {"150 K": 7.1e-18, "450 K": 1.2e-16}, "its_activation_energy_near_300_K_eV": 0.08}}, "agreement_between_methods": {"the_level_lies": {"in the gap's lower half": "HSE06, DD-r²SCAN and r²SCAN", "in the gap's upper half": "HISS"}, "the_lower_barrier_on_the_curves_is": {"the hole's": "HSE06 and r²SCAN", "the electron's": "DD-r²SCAN and HISS"}, "the_electron's_capture_is": {"inverted": "HSE06, DD-r²SCAN, HISS and r²SCAN"}, "the_hole's_capture_is": {"inverted": "HSE06, DD-r²SCAN, HISS and r²SCAN"}, "range_of_λ_among_the_hybrids_as_percent_of_its_mean": 9}, "atoms_in_HSE06": {"orbital_that_takes_the_carrier": "By Löwdin's projections at x = 0.5 and one k-point, which can make like atoms differ, it has 45% on Ge1 (mostly s), 10% on O3 (mostly p), 9% on O1 (mostly p) and 9% on O2 (mostly p), and 1% on the half of the atoms that is furthest from the defect.", "bonds_and_near_distances_that_change_most_Å_from_0_to_-1": ["O3–La5 3.011 → 2.732", "O3–Ge1 1.847 → 2.046", "O3–La2 2.764 → 2.603", "La1–O3 2.764 → 2.603", "O5–La3 2.667 → 2.778", "O6–La4 2.667 → 2.778"], "columns": "atom | place at x = 0, in Å from the defect's middle | move to x = 1, in Å | moments at x = 0 and 1, in μB | Bader charges likewise", "nearest_atoms": ["Ge1 | 0.00 0.00 0.00 | 0.00 0.05 -0.15 | 0.46 0.00 | 1.77 1.28", "O1 | -1.52 -0.34 0.89 | -0.03 -0.08 -0.03 | 0.10 0.00 | -1.36 -1.40", "O2 | 1.52 -0.34 0.89 | 0.03 -0.07 -0.03 | 0.10 0.00 | -1.36 -1.40", "O3 | 0.00 -1.43 -1.17 | 0.00 -0.29 -0.01 | 0.12 0.00 | -1.40 -1.44", "O4 | 0.00 3.03 0.92 | 0.00 0.08 0.02 | 0.03 0.00 | -1.37 -1.38", "O5 | 2.26 1.89 -1.47 | 0.07 0.08 0.04 | 0.03 0.00 | -1.44 -1.44", "O6 | -2.26 1.89 -1.47 | -0.07 0.08 0.04 | 0.03 0.00 | -1.44 -1.44", "La1 | 2.00 -2.79 0.18 | -0.05 0.01 0.01 | 0.01 0.00 | 2.14 2.13", "La2 | -2.00 -2.79 0.18 | 0.05 0.01 0.01 | 0.01 0.00 | 2.14 2.13", "La3 | 2.03 -0.37 -2.88 | -0.01 -0.03 0.02 | 0.01 0.00 | 2.14 2.13", "La4 | -2.03 -0.37 -2.88 | 0.01 -0.03 0.02 | 0.01 0.00 | 2.14 2.13", "La5 | 0.00 -3.90 -2.89 | 0.00 0.03 0.03 | 0.01 0.00 | 2.13 2.13"]}, "curves_in_HSE06": {"columns": "x | Q in u½Å | the cell's energy in eV above its own minimum, of Ge_La(0) | of Ge_La(-1). Brackets mark a point that the curve leaves out, as one charge's electrons are changing their state there or before it, and a dash one that wasn't obtained.", "points": ["-1.58 | -4.68 | 2.567 | (5.727)", "-1.15 | -3.41 | 1.391 | (4.364)", "-0.75 | -2.24 | 0.602 | 3.057", "-0.37 | -1.11 | 0.147 | 1.920", "0.00 | 0.00 | 0.000 | 1.022", "0.25 | 0.74 | 0.063 | 0.573", "0.50 | 1.48 | 0.247 | 0.253", "0.75 | 2.23 | 0.541 | 0.063", "1.00 | 2.97 | 0.934 | 0.000", "1.37 | 4.08 | 1.670 | 0.136", "1.79 | 5.30 | (2.619) | 0.593", "2.21 | 6.57 | (3.576) | 1.394", "2.67 | 7.92 | – | 2.598"]}, "host_crystal": {"primitive_cell_Å": ["3.9352 0.0000 0.0000", "-1.9676 3.4080 0.0000", "0.0000 0.0000 6.1270"], "supercell_matrix": [[2, 4, 0], [2, -2, 0], [-1, -2, -2]], "nearest_image_Å": 13.6, "means_over_directions_in_r²SCAN": {"optical_permittivity": 4.45, "static_permittivity": 26.2, "mean_longitudinal_optical_phonon_meV": 64}, "masses_of_one_band_and_valley_in_HSE06": {"electron": {"density_of_states": 1.0, "harmonic_mean": 1.0}, "hole": {"density_of_states": 2.3, "harmonic_mean": 1.9}}}, "notes_on_the_results": {"notes_with_values_in_HSE06_unless_they_name_another_method": ["This Ge_La(0) lies 0.35 eV above the lowest that was found at that charge, and so is metastable. The level between the two charges' lowest states is at 2.73 eV from the valence band's edge.", "Ge_La(0) is never the lowest charge (a negative U), by at least 0.65 eV: +1 and -1 are equal at 3.38 eV from the valence band's edge."]}, "run_times": ["HSE06 relaxation and search for lower electronic states in our DFT code, 4 runs (120 atoms): 21 to 30 s each on one H100.", "HSE06 in our DFT code: both charges' relaxations, the points of both curves, and the searches for lower electronic states (120 atoms): 167 s on one H100.", "HSE06 relaxation of the perfect supercell, and band edges in the primitive cell, in our DFT code (120 atoms): 19 s on one H200.", "HSE06 electron–phonon couplings with the band edges in our DFT code (120 atoms): 188 s on one H100.", "DD-r²SCAN in our DFT code: both charges' relaxations, the points of both curves, and the searches for lower electronic states (120 atoms): 208 s on one H100.", "DD-r²SCAN relaxation of the perfect supercell, and band edges in the primitive cell, in our DFT code (120 atoms): 19 s on one H200.", "HISS in our DFT code: both charges' relaxations, the points of both curves, and the searches for lower electronic states (120 atoms): 209 s on one H100.", "HISS relaxation of the perfect supercell, and band edges in the primitive cell, in our DFT code (120 atoms): 31 s on one H200.", "r²SCAN in our DFT code: both charges' relaxations, the points of both curves, and the searches for lower electronic states (120 atoms): 935 s on 32 vCPUs (Intel Xeon 6975P-C).", "r²SCAN relaxation of the perfect supercell, and band edges in the primitive cell, in our DFT code (120 atoms): 18 s on 32 vCPUs (AMD EPYC)."]}